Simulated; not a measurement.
{"material": "amorphous Mg₀.₈B₀.₂O₀.₈N₀.₂ on Ge", "family": "amorphous insulators on silicon, germanium and other cubic channels", "design": {"channel": "Ge", "host": "Mg", "guest": "B", "share": 0.2, "nitrogen": 0.2}, "what": "band alignment of amorphous Mg₀.₈B₀.₂O₀.₈N₀.₂ and Ge(001), as the mean of 10 stacks", "method": "A stack is periodic, with two abrupt interfaces on Ge(001), and has no native oxide, interlayer, hydrogen or fixed charge. The insulator has just enough extra anions to take the electrons of the faces' cut bonds. The insulator was melted and quenched between the faces by the learned potential PET-MAD, with every mass set to 25 u, under restraints that keep the channel whole, its back bonds free of anions, the anions apart and the film unpolarised. Then r²SCAN relaxed it for up to about eight steps at one k-point, with the channel's inner planes held, and lined up the two sides by the potentials at their atoms. The insulator's edges are medians over 6 cells of the glass alone, which PET-MAD quenched and r²SCAN relaxed. They are from PBE0 with 1/ε∞ of exact exchange, in one snapshot of PET-MAD's zero-point and 300 K vibrations. The channel's edges are HSE06's at r²SCAN's lattice, with the valence edge raised as spin–orbit coupling raises r²SCAN's. The code is our DFT code, but for the channel's lattice and spin–orbit shift and the glass's ε∞, which are VASP's. The optical permittivity is from r²SCAN in VASP.", "check_against_measurements": {"summary": "This method failed its check, against internal photoemission from one group on 12 channels and photoemission from seven groups on silicon. Between channels, a change in the insulator's conduction edge over the channel's valence edge was 0.68 eV off (root mean square), where 0.5 was allowed and predicting no change gives 0.70. A change of insulator was 0.69 eV off for electrons, against 0.64, and 0.87 for holes, against 0.92. Without silica, both were about twice as far off as predicting no change. Against internal photoemission, the conduction edges of insulators other than silica lay 0.5 eV too low on silicon, on average, and 0.5 eV too high on germanium. Barriers for holes were 0.7 eV too high on average, and Al₂O₃'s and HfO₂'s on silicon 0.9 to 2.3 eV too high. Nine of the alloy channels weren't compared, SiGe among them. The channel's gap, which the barrier for electrons subtracts, is unchecked, as are the density, the permittivity and the bonds.", "properties": {}}, "caveats": ["The potential feels no long-range field, and it sets where the ions near the interface end up, and so the interface's dipole. Melting eight pairs again in r²SCAN moved their mean barriers by up to 0.7 eV, and the standard errors leave that out.", "A stack has a gap if r²SCAN gives it over 0.3 eV at its one k-point. The others are averaged in, and the mean is unsound if they are the majority.", "By our own rule, a cell is partly crystallised if its cations' strongest Bragg peak is over half a perfect crystal's. Glassy ones have 0.15 to 0.4 of it, and some lie between.", "The hybrid's gaps of these glasses can miss those of real films by about 2 eV either way. Silica's is 9.9 eV against a measured 8.9 (Afanas'ev and Stesmans, 2000)."], "percent_of_stacks_with_a_gap": 40.0, "channel_gap_ev": 0.618, "values": {"electron_barrier_ev": null, "hole_barrier_ev": null, "insulator_gap_ev": 5.044, "density_g_cm3": 2.623, "optical_permittivity": 2.937}, "standard_errors_of_sampling": {"electron_barrier_ev": 0.122, "hole_barrier_ev": 0.129, "insulator_gap_ev": 0.068, "density_g_cm3": 0.017, "optical_permittivity": 0.014}, "standard_deviation_between_stacks_ev": 0.367, "with_the_glass_edges_from": {"r2scan": {"electron_barrier_ev": null, "hole_barrier_ev": null}, "hse06": {"electron_barrier_ev": null, "hole_barrier_ev": null}, "dielectric_dependent_pbe0_at_rest": {"electron_barrier_ev": null, "hole_barrier_ev": null}}, "partly_crystallised_but_counted_with_the_rest": {"stacks": "0 of 10", "cells_of_the_glass": "0 of 6"}, "definitions": "The barrier for holes is the channel's valence edge less the insulator's, and that for electrons is the insulator's conduction edge less the channel's. By our own rule, the glass's valence edge passes over one filled level for every 20 anions, which in oxides usually puts it 0.2 to 0.7 eV under the highest, and with nitrogen can put it further. Its conduction edge passes over up to as many empty levels that are spread over fewer than ten atoms.", "notes_on_the_results": {"why_null": "Most of this design's stacks have no gap, so charge can cross their interfaces and pin the line-up. The mean barriers are left null, as are those of each stack with no gap."}, "run_times": ["r²SCAN and HSE06 on the channel's crystal in our DFT code (8 atoms): 44 s on 16 vCPUs (Intel Xeon).", "melt, quench and vibrations of the glass with PET-MAD, 6 runs (140 atoms): 2,367 to 2,577 s each on 4 vCPUs (AMD EPYC).", "r²SCAN relaxation of the glass in our DFT code, 6 runs (140 atoms): 240 to 1,076 s each on 16 vCPUs (Intel Xeon).", "levels of the glass in our DFT code, once with HSE06 and twice with dielectric-dependent PBE0, 6 runs (140 atoms): 317 to 1,332 s each on 16 vCPUs (AMD EPYC, Intel Xeon).", "melt and quench of the insulator on the channel with PET-MAD, 10 runs (272 atoms): 751 to 1,370 s each on 16 vCPUs (AMD EPYC, Intel Xeon).", "r²SCAN relaxation of the stack in our DFT code, 10 runs (272 atoms): 506 to 1,845 s each on 16 vCPUs (AMD EPYC, Intel Xeon)."]}